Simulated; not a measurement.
{"formula": "Cs2KFeF6", "space_group": "Fm-3m", "property": "dielectric response", "method": {"name": "r²SCAN+U (U = 2.5 eV on Fe) finite displacements for the vibrations and the Born charges, by forces and Berry phases, and HSE06 perturbation theory for the electronic permittivity, at 0 K, in its magnetic order", "program": "dft", "known_error": "In our tests of this method on magnetic insulators in which HSE06 gave a value, most of them with a U, the electronic permittivity was typically 5% from the measured one (12 crystals, whose mean errors reached 10%), and the static one typically 7% (15, many measured at room temperature, whose mean errors reached 21%)."}, "notes": ["Perturbation theory here doesn't take r²SCAN with spin, so the electronic permittivity is HSE06's, on the same structure.", "The indices and the reflectance, at normal incidence, hold well below the gap and above the vibrations, and the polarisability is by Clausius and Mossotti's relation.", "Tensors have x along a and y in the plane of a and b, and a Born tensor is that of the atom at its site's listed position, with a row for each direction of the field.", "The listed frequencies are harmonic, at Γ and transverse, with each degenerate set given once. Stability away from Γ wasn't calculated.", "The remaining notes are on the crystal's structure and ground state.", "In our tests on five chlorides and bromides, the gap in r²SCAN with a U was up to 1.5 eV too narrow. We have tested no fluoride, whose gap may be several eV too narrow.", "r²SCAN+U can choose the wrong magnetic order, or give one to a crystal that really has none."], "caution": "The crystal's structure or ground state is in some doubt; see the notes after the results.", "structure": {"cell": {"a": 9.044}, "sites": [["Cs", "8c", 0.25, 0.25, 0.25], ["K", "4a", 0, 0, 0], ["Fe", "4b", 0.5, 0.5, 0.5], ["F", "24e", 0.2844, 0, 0]], "relaxed_in": "r²SCAN+U (U = 2.5 eV on Fe)", "starting_structure": "a calculated one from the Materials Project"}, "values": {"static_permittivity": 7.23, "electronic_permittivity": 2.25, "ionic_permittivity": 4.99, "refractive_index": 1.5, "principal_refractive_indices": [1.499, 1.499, 1.499], "birefringence": 0.0, "reflectance_below_the_gap": 0.04, "electronic_polarisability_Å3_per_formula_unit": 13.0, "static_permittivity_tensor": [[7.23, 0, 0], [0, 7.23, 0], [0, 0, 7.23]], "electronic_permittivity_tensor": [[2.25, 0, 0], [0, 2.25, 0], [0, 0, 2.25]], "born_charges_e": [{"site": "Cs", "mean": 1.33}, {"site": "K", "mean": 1.3}, {"site": "Fe", "mean": 3.15}, {"site": "F", "mean": -1.18, "tensor": [[-1.65, 0, 0], [0, -0.95, 0], [0, 0, -0.95]]}], "infrared_active_frequencies_cm-1": [84, 163, 263, 450], "permittivity_that_each_adds": [2.7, 1.44, 0.27, 0.58], "other_optical_frequencies_cm-1": [65, 71, 151, 235, 368, 514], "highest_polar_longitudinal_frequency_cm-1": 514}, "ground_state": {"method": "r²SCAN+U", "program": "dft", "energy_above_hull_meV_per_atom": 0, "magnetic_order": "ferromagnetic", "kind_of_order_is_decided_in_this_method": false}, "notes_on_the_results": {"notes": ["Of the 4.99 that the ions add to the mean permittivity, 2.70 comes from the vibration at 84 cm⁻¹ (kinetic energy 44% Cs, 33% F and 14% Fe), 1.44 from that at 163 cm⁻¹ (76% K and 24% F) and 0.58 from that at 450 cm⁻¹ (66% F and 34% Fe). The polar vibrations' mean frequency, weighted by what each adds and taken over inverse squares, is 106 cm⁻¹.", "The lowest optical vibration's kinetic energy is 100% Cs, and the highest one's 100% F.", "The structure's symmetry forbids piezoelectricity.", "For comparison, the crystal was relaxed again and calculated wholly in PBEsol, with a U of 3.5 eV on Fe. Its volume there is 1.0% smaller. Its gap on the k-mesh is then 3.17 eV. That gives a mean electronic permittivity of 2.45 and a static one of 9.00, with the lowest vibration at 52 cm⁻¹. That relaxation, and any run in PBEsol with phonons or Berry phases, count in this record's times, but not in its values.", "The remaining notes are on the crystal's structure and ground state.", "The magnetic order is undecided, since the lowest states are too close to rank with confidence.", "The gap depends on the order: in r²SCAN+U and on the same k-points, another state, with opposed spins and no net moment, has a gap that is 0.09 eV wider."]}, "run_times": {"this_property": ["r²SCAN+U finite-difference Γ-point phonons with their ground state (10 atoms, 4×4×4 k-mesh, spin-polarised): 32 s on 16 vCPUs (AMD EPYC).", "r²SCAN+U single point with Berry-phase polarisation, 7 runs (10 atoms, 4×4×4 k-mesh, spin-polarised): 9 to 18 s each on 4 vCPUs (AMD EPYC), summing to 96 s.", "HSE06 single point (10 atoms, 16 k-points, spin-polarised): 8 s on 16 vCPUs (AMD EPYC).", "HSE06 DFPT permittivity and Born charges with their ground state (10 atoms, 16 k-points, further k-points of its own for the field's response, spin-polarised): 66 s on 16 vCPUs (AMD EPYC).", "PBEsol+U single point, 2 runs (10 atoms, spin-polarised): 7 s (4×4×4 k-mesh) and 8 s (6×6×6 k-mesh) on 4 vCPUs (AMD EPYC).", "PBEsol+U relaxation (10 atoms, 4×4×4 k-mesh, spin-polarised, 5 steps): 11 s on 4 vCPUs (AMD EPYC).", "PBEsol+U single point with band energies, 3 runs (10 atoms, 6×6×6 k-mesh, spin-polarised): from 9 s (bands at 11 k-points) to 11 s (bands at 20 k-points) on 4 vCPUs (AMD EPYC), summing to 31 s.", "PBEsol+U DFPT Γ-point phonons, permittivity and Born charges with their ground state (10 atoms, 4×4×4 k-mesh, further k-points of its own for the field's response, spin-polarised): 27 s on 16 vCPUs (AMD EPYC).", "Together these used 46 vCPU-minutes."]}}